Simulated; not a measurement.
{"formula": "GdCrCl6", "space_group": "C2", "property": "relaxed structure and formation energy", "method": {"name": "r²SCAN+U+rVV10 (U = 1 eV on Cr)", "program": "dft", "known_error": "On oxides and halides with a U in our tests, it missed measured formation enthalpies by 0.03 eV per atom and volumes by 2% on average. Its competing phases and elements may have used any of our builds. Put on one zero, their energies agreed within 0.13 meV per atom in nine of ten, but about one magnetic run in fifty ended in another state."}, "notes": ["A learned potential took the relaxation's first steps, and DFT finished it. No distortion of lower symmetry was looked for, except any that an order of spins or orbitals brings, so the crystal may be unstable against one.", "The hull is built from a list of measured and predicted phases of these elements, in the same method. Most of those were relaxed by a learned potential and then loosely by DFT, which in a few left the potential's cell as it was.", "The energies of the metals with a U, and of O₂, F₂ and Cl₂, each have a shift that is fitted to measured formation enthalpies.", "A label such as Cl1 counts that element's sites, in the structure's order.", "Through its 6 Cl, Gd shares edges with 3 Cr. Through its 6 Cl, Cr shares edges with 3 Gd.", "The formation energy is relative to ferromagnetic hcp Gd, Cr's fitted energy and Cl₂'s fitted energy.", "Our list of phases has no other structure of this formula, so none was compared.", "In our tests on five chlorides and bromides, the gap in r²SCAN with a U was up to 1.5 eV too narrow.", "r²SCAN+U+rVV10 can choose the wrong magnetic order, or give one to a crystal that really has none."], "caution": "Some of these results are doubtful; see the notes after them.", "values": {"formation_energy_eV_per_atom": -1.965, "energy_above_hull_meV_per_atom": 52, "band_gap_eV": 2.78, "gap_is_direct": false, "least_direct_gap_eV": 2.91, "density_g_per_cm3": 3.35, "volume_Å3_per_atom": 26.17, "magnetic_order": "ferrimagnetic", "kind_of_order_is_decided_in_this_method": false, "net_moment_μB_per_formula_unit": 4.0, "dimensions_of_bonding": 2, "is_polar": true, "nearest_neighbours_Å": {"Cr–Cl": 2.36, "Gd–Cl": 2.66}, "neighbours": {"Gd": "6 Cl (2 at 2.66, 2 at 2.67 and 2 at 2.68 Å) [GdCl₆ octahedron, angles 78 to 96°]", "Cr": "6 Cl (2 at 2.36 and 4 at 2.37 Å) [CrCl₆ octahedron]", "Cl1": "1 Cr at 2.36 Å and 1 Gd at 2.66 Å", "Cl2": "1 Cr at 2.37 Å and 1 Gd at 2.67 Å", "Cl3": "1 Cr at 2.37 Å and 1 Gd at 2.68 Å"}, "shortest_distances_of_other_pairs_Å": {"Gd–Cr": 3.71}, "lowest_mixture_of_other_formulas": [{"formula": "CrCl3", "space_group": "R-3", "share_of_atoms": 0.5, "formation_energy_eV_per_atom": -1.428, "structure_is_from": "the Materials Project"}, {"formula": "GdCl3", "space_group": "P6_3/m", "share_of_atoms": 0.5, "formation_energy_eV_per_atom": -2.606, "structure_is_from": "the Materials Project"}], "energy_above_that_mixture_meV_per_atom": 52}, "structure": {"cell": {"a": 6.455, "b": 11.175, "c": 6.194, "beta": 110.43}, "sites": [["Gd", "2a", 0, 0, 0], ["Cr", "2a", 0, 0.6679, 0], ["Cl", "4c", 0.2203, 0.6685, 0.7661], ["Cl", "4c", 0.2259, 0.8159, 0.2442], ["Cl", "4c", 0.2284, 0.519, 0.241]], "relaxed_in": "r²SCAN+U+rVV10 (U = 1 eV on Cr)", "before_relaxation": {"source": "a calculated one from the Open Quantum Materials Database", "space_group": "C2", "cell": {"a": 6.46, "b": 11.173, "c": 6.393, "beta": 109.87}, "sites": [["Gd", "2a", 0, 0, 0], ["Cr", "2a", 0, 0.6673, 0], ["Cl", "4c", 0.219, 0.6664, 0.7707], ["Cl", "4c", 0.2227, 0.8156, 0.2328], ["Cl", "4c", 0.2269, 0.5202, 0.2327]]}}, "notes_on_the_results": {"notes": ["The strongest bonds, judged by their lengths, form layers, and the shortest contact between those is Cl–Cl at 3.52 Å.", "The magnetic order is undecided, since the lowest states are too close to rank with confidence.", "The gap depends on the order: in r²SCAN+U+rVV10 and on the same k-points, another state, with opposed spins and no net moment, has a gap that is 0.25 eV wider.", "Occupations of the d shells' natural orbitals, out of 1 for each spin, with U = 1 eV on Cr: Cr, majority 0.98 × 3, 0.37 × 2 and minority 0.26, 0.25, 0.08 × 3.", "The band gap is indirect, from a point near k = (0.53, 0.05, −0.53) to the zone-boundary point k = (0, 1, 0.5). Both edges of the gap belong to the minority spin. The least direct gap within one spin lies at the zone-boundary point k = (0, 1, 0.5). Here k is in the reciprocal axes of the conventional cell."]}, "run_times": {"relaxation_and_ground_state": ["The learned potential PET-OMat, first guess at the structure, which DFT may not use (8 atoms): 12 s on 4 vCPUs (AMD EPYC).", "r²SCAN+U+rVV10 single point, 11 runs (spin-polarised): from 8 s (8 atoms, 36 k-points) to 33 s (16 atoms, 20 k-points, light settings) on 4 vCPUs, summing to 2.9 min.", "r²SCAN+U+rVV10 single point, 4 runs (16 atoms, 24 k-points, spin-polarised, light settings): 4 to 11 s each on 16 vCPUs, summing to 31 s.", "r²SCAN+U+rVV10 relaxation, 6 runs (spin-polarised): from 8 s (8 atoms, 40 k-points, 2 steps) to 23 s (8 atoms, 36 k-points, 7 steps) on 16 vCPUs, summing to 93 s.", "r²SCAN+U+rVV10 single point with band energies, 3 runs (8 atoms, 192 k-points, spin-polarised): from 9 s (bands at 41 k-points) to 24 s (bands at 15 k-points) on 16 vCPUs, summing to 44 s.", "Together these used 57 vCPU-minutes."]}}